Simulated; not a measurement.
{"formula": "Ti2Si", "space_group": "P-62m", "property": "phonon spectrum", "method": {"name": "harmonic phonons by finite displacements in r²SCAN", "program": "The DFT code for the forces and phonopy 4.13 for the interpolation, with our own scripts for the force constants and sums", "known_error": "In our tests on crystals that r²SCAN makes metals without moments, the entropy at 298 K was typically 2% from the measured one and at worst 13% too low (13 crystals), the highest optical frequency at Γ, without any longitudinal shift, typically 4% and at worst 14% (14), and the zone's boundary wasn't tested."}, "notes": ["The force constants are from frozen waves at 6 distinct wavevectors, on a superlattice that is at least 13 Å across.", "The electrons are smeared by 0.15 eV, which weakens any anomaly that comes from the Fermi surface.", "The sums over the modes are given whether or not the crystal survives to each temperature, and leave out anharmonicity, thermal expansion and the electrons' part.", "The k-points can move a metal's low modes far: in our tests a denser mesh raised one by half in one metal, and made a large imaginary one real in another.", "An instability that the Fermi surface causes between the calculated wavevectors could be missed, as could a weak one to a uniform strain.", "The Debye temperature is that of a Debye spectrum with the same mean frequency, and can lie far from the usual one, which rests on the sound waves.", "The dispersion's lines are in the reciprocal axes of the conventional cell, and run from Γ up to the wave that doubles the primitive cell. A point with * is interpolated, which is least sure for the lowest branches, and can make a real mode imaginary."], "structure": {"cell": {"a": 6.861, "c": 3.458}, "sites": [["Ti", "3f", 0.403, 0, 0], ["Ti", "3g", 0.7414, 0, 0.5], ["Si", "1a", 0, 0, 0], ["Si", "2d", "1/3", "2/3", 0.5]], "relaxed_in": "r²SCAN", "starting_structure": "a calculated one from the Open Quantum Materials Database"}, "values": {"has_imaginary_modes": false, "highest_frequency_cm-1": 496, "optical_frequencies_at_gamma_cm-1": [165, 165, 209, 215, 215, 216, 224, 236, 236, 246, 257, 260, 260, 273, 273, 290, 291, 358, 358, 379, 379, 414, 414, 468], "frequencies_at_zone_boundary_cm-1": {"M": [118, 119, 121, 152, 167, 193, 195, 205, 218, 222, 230, 239, 240, 250, 250, 264, 267, 269, 274, 284, 364, 368, 372, 384, 404, 409, 469], "A": [149, 169, 169, 181, 181, 200, 225, 225, 228, 230, 230, 237, 237, 245, 253, 253, 268, 270, 298, 305, 360, 360, 376, 376, 395, 395, 496], "L": [149, 157, 165, 180, 198, 200, 209, 218, 225, 227, 235, 235, 237, 240, 247, 279, 287, 297, 303, 308, 347, 361, 369, 372, 397, 397, 493]}, "dispersion_cm-1": {"(ζ, 0, 0)": {"ζ = 0": [0, 0, 0, 165, 165, 209, 215, 215, 216, 224, 236, 236, 246, 257, 260, 260, 273, 273, 290, 291, 358, 358, 379, 379, 414, 414, 468], "ζ = 1/4*": [64, 67, 106, 157, 166, 189, 214, 215, 217, 225, 227, 233, 247, 260, 264, 265, 265, 269, 276, 287, 360, 362, 377, 382, 409, 411, 468], "ζ = 1/2": [118, 119, 121, 152, 167, 193, 195, 205, 218, 222, 230, 239, 240, 250, 250, 264, 267, 269, 274, 284, 364, 368, 372, 384, 404, 409, 469]}, "(ζ, ζ, 0)": {"ζ = 0": [0, 0, 0, 165, 165, 209, 215, 215, 216, 224, 236, 236, 246, 257, 260, 260, 273, 273, 290, 291, 358, 358, 379, 379, 414, 414, 468], "ζ = 1/3*": [128, 133, 138, 138, 169, 169, 210, 210, 216, 230, 230, 234, 241, 246, 246, 253, 267, 267, 280, 280, 369, 369, 371, 384, 405, 405, 469], "ζ = 1/2": [118, 119, 121, 152, 167, 193, 195, 205, 218, 222, 230, 239, 240, 250, 250, 264, 267, 269, 274, 284, 364, 368, 372, 384, 404, 409, 469]}, "(0, 0, ζ)": {"ζ = 0": [0, 0, 0, 165, 165, 209, 215, 215, 216, 224, 236, 236, 246, 257, 260, 260, 273, 273, 290, 291, 358, 358, 379, 379, 414, 414, 468], "ζ = 1/4": [112, 112, 151, 168, 168, 176, 194, 220, 220, 224, 224, 232, 232, 232, 252, 277, 277, 285, 289, 298, 365, 365, 373, 373, 406, 406, 482], "ζ = 1/2": [149, 169, 169, 181, 181, 200, 225, 225, 228, 230, 230, 237, 237, 245, 253, 253, 268, 270, 298, 305, 360, 360, 376, 376, 395, 395, 496]}}, "density_of_states": {"bin_width_cm-1": 25, "percent_of_modes": [0, 0, 0, 1, 2, 4, 8, 7, 11, 19, 10, 10, 2, 0, 12, 6, 4, 0, 1, 2]}, "mean_frequency_cm-1": 265, "mean_frequency_by_element_cm-1": {"Ti": 238, "Si": 318}, "debye_temperature_of_the_mean_frequency_K": 508, "widest_gap_cm-1": 54, "branch_groups": [{"branches": 20, "range_cm-1": [0, 308], "kinetic_energy_percent": {"Ti": 81, "Si": 19}}, {"branches": 4, "range_cm-1": [347, 384], "kinetic_energy_percent": {"Si": 76, "Ti": 24}}, {"branches": 2, "range_cm-1": [395, 414], "kinetic_energy_percent": {"Si": 63, "Ti": 37}}, {"branches": 1, "range_cm-1": [468, 496], "kinetic_energy_percent": {"Si": 80, "Ti": 20}}], "zero_point_energy_meV_per_atom": 49.3, "vibrational_free_energy_meV_per_atom": {"50 K": 49, "100 K": 48, "200 K": 38, "298 K": 20, "600 K": -77, "1000 K": -264}, "vibrational_entropy_J_per_K_mol_atoms": {"50 K": 0.6, "100 K": 4.3, "200 K": 14.1, "298 K": 22.2, "600 K": 38.3, "1000 K": 50.8}, "isochoric_heat_capacity_J_per_K_mol_atoms": {"50 K": 2.1, "100 K": 9.5, "200 K": 18.4, "298 K": 21.6, "600 K": 24.0, "1000 K": 24.6}, "isochoric_specific_heat_at_298_K_J_per_g_K": 0.523, "mean_on_site_force_constant_N_per_m": {"Ti": 175, "Si": 184}, "rms_displacement_along_one_axis_at_298_K_Å": {"Ti": 0.065, "Si": 0.07}, "rms_displacement_along_one_axis_at_0_K_Å": {"Ti": 0.041, "Si": 0.047}, "rms_displacement_by_axis_at_298_K_Å": {"Ti": {"c": 0.066, "perpendicular to c": 0.064}, "Si": {"c": 0.073, "perpendicular to c": 0.068}}}, "ground_state": {"method": "r²SCAN", "program": "dft", "energy_above_hull_meV_per_atom": 1, "magnetic_order": "none"}, "notes_on_the_results": {"notes": ["The zone's boundary is listed only where a wave doubles the cell. The softest mode there has 82% of its kinetic energy on Ti and 18% on Si, and moves the atoms mostly along c."]}, "run_times": {"this_property": ["r²SCAN single point (9 atoms, 1,024 k-points): 35 s on 4 vCPUs (Intel Xeon).", "r²SCAN single point, 39 runs: from 29 s (9 atoms, 1,024 k-points) to 7.1 min (36 atoms, 256 k-points) on 16 vCPUs, summing to 1.9 h.", "phonopy, phonon spectrum and thermal properties from given force constants (9 atoms): 2 s on 4 vCPUs (AMD EPYC).", "phonopy, phonon density of states from given force constants (9 atoms): 2 s on 4 vCPUs (AMD EPYC).", "phonopy, phonon dispersion from given force constants (9 atoms): 1 s on 4 vCPUs (AMD EPYC).", "Together these used 30 vCPU-hours."]}}